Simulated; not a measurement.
{"formula": "Li3Hg2SbO6", "space_group": "C2/m", "property": "electric field gradients and quadrupole couplings", "method": {"name": "r²SCAN", "program": "dft", "known_error": "These runs use's own PAW data, which differ from the ground state's."}, "notes": ["The gradients are for atoms at rest. Vzz is the tensor's principal value of largest size. A coupling is the size of eQVzz/h, for the isotope's tabulated quadrupole moment Q (Stone, IAEA, INDC(NDS)-0833, 2021). A site's number counts its element's sites in the structure's order.", "Spin–orbit coupling is left out, which can move the gradients at and beside Hg and Sb. In our tests it moved some heavy elements' by next to nothing, and Bi's in Bi₂Se₃ by over half.", "We haven't compared a gradient at Hg with measurement, so the known error doesn't cover it."], "caution": "Some of these results are doubtful; see the notes after them.", "values": {"sites": {"Li1": {"Vzz_1e21_V_per_m2": 0.186, "asymmetry": 0.21, "isotope": "7Li", "quadrupole_coupling_size_MHz": 0.18, "highest_NQR_line_MHz": 0.091}, "Li2": {"Vzz_1e21_V_per_m2": -0.145, "asymmetry": 0.23, "isotope": "7Li", "quadrupole_coupling_size_MHz": 0.141, "highest_NQR_line_MHz": 0.071}, "Hg": {"Vzz_1e21_V_per_m2": -12.1, "asymmetry": 0.92, "Vzz_axis": "along b", "isotope": "201Hg", "quadrupole_coupling_size_MHz": 113, "highest_NQR_line_MHz": 63.8}, "Sb": {"Vzz_1e21_V_per_m2": 3.23, "asymmetry": 0.44, "isotope": "121Sb", "quadrupole_coupling_size_MHz": 42.4, "highest_NQR_line_MHz": 12.3}, "O1": {"Vzz_1e21_V_per_m2": 4.68, "asymmetry": 0.7, "isotope": "17O", "quadrupole_coupling_size_MHz": 2.9, "highest_NQR_line_MHz": 0.805}, "O2": {"Vzz_1e21_V_per_m2": 5.26, "asymmetry": 0.34, "isotope": "17O", "quadrupole_coupling_size_MHz": 3.26, "highest_NQR_line_MHz": 0.956}}}, "structure": {"cell": {"a": 5.652, "b": 10.072, "c": 5.302, "beta": 110.99}, "sites": [["Li", "2a", 0, 0, 0], ["Li", "4g", 0, 0.3662, 0], ["Hg", "4h", 0, 0.1736, 0.5], ["Sb", "2d", 0, 0.5, 0.5], ["O", "4i", 0.2803, 0, 0.7263], ["O", "8j", 0.2133, 0.3619, 0.7512]], "relaxed_in": "r²SCAN", "starting_structure": "a guess, made by putting other elements into a structure that a learned potential had relaxed, and scaling its cell"}, "ground_state": {"method": "r²SCAN", "program": "dft", "energy_above_hull_meV_per_atom": 109, "magnetic_order": "none"}, "notes_on_the_results": {"notes": ["Where the asymmetry is near 1, Vzz's sign and axis say little.", "The remaining notes are on the crystal's structure and ground state.", "At its size, the gap in r²SCAN is typically 20 to 40% too narrow, by our tests, and can be under half the real one."]}, "run_times": {"this_property": ["r²SCAN single point with electric field gradients (12 atoms, 288 k-points): 43 s on 4 vCPUs (Intel Xeon)."]}}